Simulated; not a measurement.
{"formula": "BaO", "space_group": "P6_3/mmc", "property": "spin–orbit splittings at the band edges", "method": {"name": "r²SCAN with spin–orbit coupling", "program": "dft", "known_error": "In our tests on 11 semiconductors with no atom heavier than tellurium, r²SCAN's split-off energies were typically 5% under the measured ones (in Carrier and Wei, arXiv:cond-mat/0403409), while its gaps are usually too narrow, and its spin splittings have had only one test against measurement (Sakano et al., arXiv:1205.3005)."}, "notes": ["The bands, and so the gap, were made self-consistent with spin–orbit coupling, with no atom moved.", "The crystal has an inversion, which with time reversal keeps every level twofold, so no band's spins are split.", "The remaining notes are on the crystal's structure and ground state.", "The gap in r²SCAN is typically 20 to 30% too narrow, by our tests."], "values": {"r²SCAN_gap_without_the_coupling_eV": 2.74, "r²SCAN_gap_with_the_coupling_eV": 2.69, "valence_top_at": "M", "conduction_bottom_at": "M", "valence_spin_splitting_meV": 0, "valence_spin_splitting_coefficient_α_eV_Å": 0, "conduction_spin_splitting_meV": 0, "conduction_spin_splitting_coefficient_α_eV_Å": 0}, "measured": ["Measured on BaO (phase not stated): band gap 3.98 eV (2 K, direct, at X).", "Measured on BaO (Fm-3m): band gap 3.8 eV.", "Measured on BaO (phase not stated): band gap 3.8 eV (123 to 303 K)."], "structure": {"cell": {"a": 3.865, "c": 52.048}, "sites": [["Ba", "2a", 0, 0, 0], ["Ba", "2c", "1/3", "2/3", 0.25], ["Ba", "4e", 0, 0, 0.1252], ["Ba", "4f", "1/3", "2/3", 0.0626], ["Ba", "4f", "1/3", "2/3", 0.6874], ["O", "4e", 0, 0, 0.2184], ["O", "4f", "1/3", "2/3", 0.1563], ["O", "4f", "1/3", "2/3", 0.531], ["O", "4f", "1/3", "2/3", 0.5942]], "relaxed_in": "r²SCAN", "starting_structure": "a calculated one from the Materials Project"}, "ground_state": {"method": "r²SCAN", "program": "dft", "energy_above_hull_meV_per_atom": 10, "magnetic_order": "none"}, "notes_on_the_results": {"notes": ["Without the coupling, neither edge is a threefold level that lies clear of the other bands, so no split-off energy is given.", "The remaining notes are on the crystal's structure and ground state.", "The crystal's relaxation began in space group Cmcm with 32 atoms in the primitive cell, and ended within 0.03 Å of the higher symmetry of space group P6_3/mmc.", "The crystal lies 10 meV per atom above another structure of this formula, a measured one (COD 9008599) in space group Fm-3m."]}, "run_times": {"this_property": ["r²SCAN+SOC single point with band energies (32 atoms, 36 k-points, with a search for the band edges over many further k-points): 74 s on 16 vCPUs (AMD EPYC)."]}}